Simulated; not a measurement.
{"formula": "LiBaSbS3", "space_group": "Pbam", "property": "electric field gradients and quadrupole couplings", "method": {"name": "r²SCAN+rVV10", "program": "dft", "known_error": "In our tests on 74 crystals, 83 quadrupole couplings of various elements lay typically 10% from the measured ones, and within 25% four times in five, though small ones can be far off."}, "notes": ["The gradients are for atoms at rest. Vzz is the tensor's principal value of largest size. A coupling is the size of eQVzz/h, for the isotope's tabulated quadrupole moment Q (Stone, IAEA, INDC(NDS)-0833, 2021). A site's number counts its element's sites in the structure's order.", "Spin–orbit coupling is left out, which can move the gradients at and beside Sb. In our tests it moved some heavy elements' by next to nothing, and Bi's in Bi₂Se₃ by over half.", "The remaining notes are on the crystal's structure and ground state.", "The gap in r²SCAN+rVV10 is typically 20 to 30% too narrow, by our tests."], "caution": "Some of these results are doubtful; see the notes after them.", "values": {"sites": {"Li": {"Vzz_1e21_V_per_m2": 0.08, "asymmetry": 0.94, "isotope": "7Li", "quadrupole_coupling_size_MHz": 0.077, "highest_NQR_line_MHz": 0.044}, "Ba1": {"Vzz_1e21_V_per_m2": -9.65, "asymmetry": 0.01, "isotope": "137Ba", "quadrupole_coupling_size_MHz": 55.1, "highest_NQR_line_MHz": 27.5}, "Ba2": {"Vzz_1e21_V_per_m2": 6.03, "asymmetry": 0.77, "isotope": "137Ba", "quadrupole_coupling_size_MHz": 34.4, "highest_NQR_line_MHz": 18.8}, "Sb1": {"Vzz_1e21_V_per_m2": -27.5, "asymmetry": 0.13, "Vzz_axis": "at 56° to its shortest bond (to S)", "isotope": "121Sb", "quadrupole_coupling_size_MHz": 361, "highest_NQR_line_MHz": 108}, "Sb2": {"Vzz_1e21_V_per_m2": -26.9, "asymmetry": 0.15, "Vzz_axis": "at 57° to its shortest bond (to S)", "isotope": "121Sb", "quadrupole_coupling_size_MHz": 353, "highest_NQR_line_MHz": 106}, "S1": {"Vzz_1e21_V_per_m2": 13.9, "asymmetry": 0.06, "isotope": "33S", "quadrupole_coupling_size_MHz": 23.3, "highest_NQR_line_MHz": 11.6}, "S2": {"Vzz_1e21_V_per_m2": 14.1, "asymmetry": 0.02, "isotope": "33S", "quadrupole_coupling_size_MHz": 23.7, "highest_NQR_line_MHz": 11.8}, "S3": {"Vzz_1e21_V_per_m2": 13.7, "asymmetry": 0.08, "isotope": "33S", "quadrupole_coupling_size_MHz": 23.0, "highest_NQR_line_MHz": 11.5}, "S4": {"Vzz_1e21_V_per_m2": 13.5, "asymmetry": 0.04, "isotope": "33S", "quadrupole_coupling_size_MHz": 22.7, "highest_NQR_line_MHz": 11.4}}}, "structure": {"cell": {"a": 11.675, "b": 12.204, "c": 8.768}, "sites": [["Li", "8i", 0.2347, 0.1873, 0.245], ["Ba", "4g", 0.0057, 0.3331, 0], ["Ba", "4h", 0.1736, 0.9796, 0.5], ["Sb", "4g", 0.1995, 0.9655, 0], ["Sb", "4h", 0.0016, 0.2873, 0.5], ["S", "4g", 0.236, 0.7683, 0], ["S", "4h", 0.2084, 0.7254, 0.5], ["S", "8i", 0.0259, 0.1568, 0.2906], ["S", "8i", 0.1656, 0.5066, 0.205]], "relaxed_in": "r²SCAN+rVV10", "starting_structure": "a measured one from the Crystallography Open Database"}, "ground_state": {"method": "r²SCAN+rVV10", "program": "dft", "energy_above_hull_meV_per_atom": 0, "magnetic_order": "none"}, "notes_on_the_results": {"notes": ["By Löwdin's projections, Sb1's p orbital along the axis of Vzz holds 1.05 electrons, and the two across it 0.73 each on average; Sb2's p orbital along the axis of Vzz holds 1.05 electrons, and the two across it 0.74 each on average. These counts move charge from anions to cations, so they compare only between sites with like neighbours, and to about 0.03 electron. In our tests such counts followed large changes of a gradient, but not always those of about 10%.", "Where the asymmetry is near 1, Vzz's sign and axis say little."]}, "run_times": {"this_property": ["r²SCAN+rVV10 single point with electric field gradients (48 atoms, 54 k-points): 41 s on 16 vCPUs (AMD EPYC).", "r²SCAN+rVV10 single point (48 atoms, 54 k-points): 2.4 min on 16 vCPUs (Intel Xeon).", "Together these used 49 vCPU-minutes."]}}